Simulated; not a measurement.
{"formula": "C8H7ClO", "space_group": "P2_12_12_1", "property": "electric field gradients and quadrupole couplings", "method": {"name": "r²SCAN+rVV10", "program": "dft", "known_error": "In our tests on 74 crystals, 83 quadrupole couplings of various elements lay typically 10% from the measured ones, and within 25% four times in five, though small ones can be far off."}, "notes": ["The gradients are for atoms at rest. Vzz is the tensor's principal value of largest size. A coupling is the size of eQVzz/h, for the isotope's tabulated quadrupole moment Q (Stone, IAEA, INDC(NDS)-0833, 2021). A site's number counts its element's sites in the structure's order.", "Our tests had no ²H. Where water or a CH₃, NH₃ or NH₄ group turns, a measured coupling is an average, and can be far smaller.", "The remaining notes are on the crystal's structure and ground state.", "In a crystal of molecules, the gap in r²SCAN+rVV10 was typically 35 to 45% narrower than by G₀W₀ in our tests."], "caution": "Some of these results are doubtful; see the notes after them.", "values": {"sites": {"C1": {"Vzz_1e21_V_per_m2": 3.54, "asymmetry": 0.07}, "C2": {"Vzz_1e21_V_per_m2": -3.79, "asymmetry": 0.48}, "C3": {"Vzz_1e21_V_per_m2": 0.73, "asymmetry": 0.81}, "C4": {"Vzz_1e21_V_per_m2": 2.38, "asymmetry": 0.33}, "C5": {"Vzz_1e21_V_per_m2": 2.32, "asymmetry": 0.31}, "C6": {"Vzz_1e21_V_per_m2": 2.51, "asymmetry": 0.27}, "C7": {"Vzz_1e21_V_per_m2": 3.49, "asymmetry": 0.04}, "C8": {"Vzz_1e21_V_per_m2": 5.14, "asymmetry": 0.18}, "H1": {"Vzz_1e21_V_per_m2": 2.75, "asymmetry": 0.06, "isotope": "2H", "quadrupole_coupling_size_MHz": 0.19, "highest_NQR_line_MHz": 0.145}, "H2": {"Vzz_1e21_V_per_m2": 2.84, "asymmetry": 0.05, "isotope": "2H", "quadrupole_coupling_size_MHz": 0.196, "highest_NQR_line_MHz": 0.15}, "H3": {"Vzz_1e21_V_per_m2": 2.88, "asymmetry": 0.03, "isotope": "2H", "quadrupole_coupling_size_MHz": 0.199, "highest_NQR_line_MHz": 0.151}, "H4": {"Vzz_1e21_V_per_m2": 2.89, "asymmetry": 0.06, "isotope": "2H", "quadrupole_coupling_size_MHz": 0.2, "highest_NQR_line_MHz": 0.153}, "H5": {"Vzz_1e21_V_per_m2": 2.82, "asymmetry": 0.02, "isotope": "2H", "quadrupole_coupling_size_MHz": 0.195, "highest_NQR_line_MHz": 0.147}, "H6": {"Vzz_1e21_V_per_m2": 2.62, "asymmetry": 0.02, "isotope": "2H", "quadrupole_coupling_size_MHz": 0.181, "highest_NQR_line_MHz": 0.137}, "H7": {"Vzz_1e21_V_per_m2": 2.89, "asymmetry": 0.07, "isotope": "2H", "quadrupole_coupling_size_MHz": 0.199, "highest_NQR_line_MHz": 0.153}, "O": {"Vzz_1e21_V_per_m2": -18.1, "asymmetry": 0.24, "isotope": "17O", "quadrupole_coupling_size_MHz": 11.2, "highest_NQR_line_MHz": 3.32}, "Cl": {"Vzz_1e21_V_per_m2": 34.5, "asymmetry": 0.14, "Vzz_axis": "towards a neighbouring C", "isotope": "35Cl", "quadrupole_coupling_size_MHz": 68.1, "highest_NQR_line_MHz": 34.1}}}, "structure": {"cell": {"a": 3.851, "b": 9.248, "c": 19.352}, "sites": [["C", "4a", 0.0488, 0.123, 0.1358], ["C", "4a", 0.0409, 0.0148, 0.0236], ["C", "4a", 0.105, 0.6108, 0.2153], ["C", "4a", 0.1366, 0.3949, 0.451], ["C", "4a", 0.1268, 0.5032, 0.3373], ["C", "4a", 0.1321, 0.1295, 0.0661], ["C", "4a", 0.2202, 0.3901, 0.3816], ["C", "4a", 0.2214, 0.493, 0.263], ["H", "4a", 0.1237, 0.2126, 0.1687], ["H", "4a", 0.1732, 0.1299, 0.2801], ["H", "4a", 0.1376, 0.7011, 0.8609], ["H", "4a", 0.2098, 0.3081, 0.4856], ["H", "4a", 0.1704, 0.5818, 0.1624], ["H", "4a", 0.2329, 0.7126, 0.229], ["H", "4a", 0.2297, 0.7783, 0.5454], ["O", "4a", 0.1045, 0.6086, 0.7417], ["Cl", "4a", 0.153, 0.0198, 0.9368]], "relaxed_in": "r²SCAN+rVV10", "starting_structure": "a measured one from the Crystallography Open Database"}, "ground_state": {"method": "r²SCAN+rVV10", "program": "dft", "energy_above_hull_meV_per_atom": 198, "magnetic_order": "none"}, "notes_on_the_results": {"notes": ["Among the atoms of Cl, Vzz lies along 4 different directions.", "By Löwdin's projections, Cl's p orbital along the axis of Vzz holds 1.27 electrons, and the two across it 1.93 each on average. These counts move charge from anions to cations, so they compare only between sites with like neighbours, and to about 0.03 electron. In our tests such counts followed large changes of a gradient, but not always those of about 10%.", "Where the asymmetry is near 1, Vzz's sign and axis say little.", "The remaining notes are on the crystal's structure and ground state.", "Its volume ends 7% smaller than in the measured structure from which it began. The calculation leaves out thermal and zero-point expansion."]}, "run_times": {"this_property": ["r²SCAN+rVV10 single point with electric field gradients (68 atoms, 72 k-points): 26 s on 16 vCPUs (AMD EPYC).", "r²SCAN+rVV10 single point (68 atoms, 72 k-points): 77 s on 16 vCPUs (Intel Xeon).", "Together these used 27 vCPU-minutes."]}}